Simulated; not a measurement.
{"material": "rutile TiO₂ with 1 Ce for Ti in 16 formula units, stress-free", "wanted": "its permittivity, soft modes and gap, as a capacitor's dielectric", "series": ["rutile TiO₂ with 1 M for Ti in 16 formula units, stress-free: M changes", "rutile TiO₂ with n times 1 Ce for Ti, in the lowest arrangement found, stress-free: the share changes", "rutile TiO₂ with n times 1 Ce for Ti, with its cations in a quasi-random order, stress-free: the share changes"], "method": "Plane-wave PAW DFT in VASP 6.6.1 (a patched build, r10), at 0 K and without spin, in a neutral periodic cell, Ti₁₅CeO₃₂. It has a cutoff of 600 eV, mostly the GW potentials, a correction for Pulay stress, and 8 k-points, moved a quarter of a step off Γ. The learned potential PET-MAD searched for distortions from 34 shaken starts, and PBEsol relaxed its lowest minimum. Each functional relaxed the atoms and the lattice itself, and went on downhill wherever a vibration at Γ was unstable, alone or with a strain, whose stiffness was taken from the learned potential. So only distortions with this cell's period were tried. Force constants are by central differences: along all 141 directions in PBEsol, and along the soft and polar ones (31 in r²SCAN+rVV10 and 30 in the LDA) in the others, with PBEsol's between the rest. Optical permittivities and Born charges are by perturbation theory, which VASP doesn't have for meta-GGAs. So each permittivity that is labelled r²SCAN+rVV10 has that functional's structure and forces, but PBEsol's optical part and Born charges on that structure. For fields of 1 MV/cm, the atoms are relaxed at fixed strain under the field's forces on their zero-field Born charges, with the symmetry that the field leaves. Gaps are on a finer mesh through Γ. A hybrid's is for the r²SCAN+rVV10 structure, as PBEsol's gap there plus the hybrid's change from it on a coarse mesh. The dielectric-dependent hybrid is PBE0 with its share of exact exchange set to 1 over PBEsol's mean optical permittivity there.", "definitions": "Permittivities are relative and at fixed strain, for one domain with classical ions at 0 K, and have no part from moving walls, hopping defects or carriers. a, b and c are the conventional axes of the ideal rutile structure, as this cell deforms them. Where it shears them, values along a, b and c are along the three perpendicular directions that lie nearest to them. A mean is a third of the trace. A numerical range is for every force constant being 0.1 eV/Å² stiffer or softer, and a permittivity is given as over a value where a direction that carries a dipole is too flat to resolve. The permittivity between two fields is the change in electric displacement over the change in field, each applied to the relaxed cell. An axis's soft mode is the lowest transverse vibration that gives at least a tenth of the ions' permittivity along it, or else the one that gives most. Where several give about a tenth, a slight change in the forces can change which that is. A negative frequency is an imaginary one. A polar distortion is one that allows a polarisation which the ions on their ideal sites wouldn't, and may be only a dopant's off-centring. Shifts are from the nearest ideal sites, less the anions' mean shift. Their polarisation has no part from the electrons, and includes that of the atoms that move around a dopant or vacancy, which isn't ferroelectricity. Space groups hold within 0.012 Å, and coordinations are Hoppe's effective ones. A cell's framework is the bonds of the cations on Ti's sites, up to 1.3 times each one's mean length. The cell counts as its phase while it keeps most of the ideal framework's bonds, gains few others, and keeps roughly its shape, so it may be tilted, distorted, or rebuilt around a dopant.", "known_errors": ["Against measurements, where the first method is judged by marks that were set beforehand. In these checks alone, a cell with any polar distortion counts as having a 1/ε of 0, since none of the measured crystals is ferroelectric.", "1/ε of rutile, anatase, SnO₂ and GeO₂ at room temperature, in r²SCAN+rVV10, PBEsol and the LDA: 7 values are off by a mean 27%, 31% and 21%, or with signs −23%, −31% and −19% (mark 20%). That misses.", "1/ε of rutile, titanates and BaZrO₃ under 50 K, in r²SCAN+rVV10, PBEsol and the LDA: 6 values are off by a mean 32%, 49% and 31%, or with signs −27%, −49% and −2.7% (mark 20%). That misses.", "1/ε between undoped oxides or their axes, in r²SCAN+rVV10, PBEsol and the LDA: 20 changes are off by 23%, 24% and 26% of their mean size (mark 50%); the sign is right in 20, 20 and 20 of 20 (mark 80%). That passes. Scored again afterwards, with each polar cell's own permittivity: 20 changes are off by 24%, 26% and 26% of their mean size; the sign is right in 20, 19 and 20 of 20.", "1/ε with doping or alloying, in rutile, perovskites and MgO, where Al in rutile has only a sign, in r²SCAN+rVV10, PBEsol and the LDA: 7 changes are off by 132%, 122% and 136% of their mean size (mark 50%); the sign is right in 8, 5 and 7 of 10 (mark 80%). That misses. Scored again afterwards, with each polar cell's own permittivity: 7 changes are off by 62%, 72% and 63% of their mean size; the sign is right in 8, 6 and 7 of 10.", "SrTiO₃'s permittivity between ±1 MV/cm at room temperature, from a fit that is probably extrapolated, and which of two directions in rutile a field lowers more, in r²SCAN+rVV10, PBEsol and the LDA: 1 value is off by 39%, 54% and 17%, or with signs 39%, 54% and 17% (mark 30%); the sign is right in 1, 1 and 1 of 1 (mark 100%). That misses.", "Undoped oxides' soft modes at room temperature, in r²SCAN+rVV10, PBEsol and the LDA: 11 values are off by a mean 17%, 27% and 15%, or with signs −14%, −27% and −9% (mark 15%). That misses.", "Undoped oxides' lattice constants at room temperature, in r²SCAN+rVV10, PBEsol and the LDA: 12 values are off by a mean 0.2%, 0.3% and 1.2%, or with signs −0.2%, −0.3% and −1.2% (mark 0.5%). That passes.", "Undoped oxides' optical permittivity, which for the first method is PBEsol's on its structure, in r²SCAN+rVV10, PBEsol and the LDA: 7 values are off by a mean 15%, 16% and 15%, or with signs 15%, 16% and 15% (mark 10%). That misses.", "Undoped oxides' gaps, mostly optical ones, in HSE06, the dielectric-dependent hybrid, r²SCAN+rVV10, PBEsol and the LDA: 18 values are off by a mean 8%, 6%, 29%, 42% and 40%, or with signs −2.6%, 3.0%, −29%, −42% and −40% (mark 10%); 11 changes are off by 38%, 20%, 38%, 48% and 43% of their mean size (mark 50%); the sign is right in 10, 11, 10, 9 and 10 of 11 (mark 80%). That passes.", "Undoped rutile TiO₂ is much too soft here. Its permittivity in r²SCAN+rVV10 is about 270 along a and 440 along c, against a measured 90 and 167 at room temperature, and 115 and 251 at 4 K (Samara and Peercy). So it probably turns polar too readily with strain or dopants. In PBEsol even the stress-free crystal distorts, by its vibration at (½, ½, ¼), which the real one doesn't.", "A ferroelectric cell's permittivity is that of one frozen domain. So a dopant or strain that makes it more polar can lower it here, and yet raise it at room temperature, by bringing the Curie point nearer. No such permittivity has a check against measurements.", "A finer k-mesh moved a soft mode's force constant by up to 0.1 eV/Å² in rutile, anatase and SrTiO₃, which is about 3% of a permittivity of 100, and 30% of one of 1,000. Equivalent axes can differ by as much. Four cases were repeated whole on finer meshes, which moved their gaps by under 1%.", "In the first 63 repeats in Quantum ESPRESSO, with other potentials, PBEsol's 1/ε differed by a median 3%. Soft crystals differed more: KTaO₃'s permittivity was about 330 here and 2,500 there, and BaO's 109 and 75.", "A doped cell is one arrangement, and not an average over them. So the arrangement, and the cell's shape, can decide the sign of a change, and of a trend with the share.", "The learned potential slightly favours polar forms. Of the first 135 cells that were searched again from another seed, two ended lower, by 1 and 4 meV per formula unit. "], "doubts": ["Some of these results are doubtful; see the notes after them."], "optical_permittivity_along_a_b_c": {"PBEsol": [7.16, 7.16, 8.29]}, "along b (the most polarisable axis in PBEsol)": {"permittivity_between_fields_of_±1_MV_per_cm": {"PBEsol": 363}, "polarisation_gained_in_each_field_uC_per_cm2": {"PBEsol": [31.83, 32.27]}, "energy_stored_in_each_field_J_per_cm3": {"PBEsol": [8.59, 8.76]}}, "its_share_of_the_ions'_permittivity": {"PBEsol": [0.27, 0.27, 0.15]}, "the_cell's_lowest_and_highest_optical_vibration_per_cm": {"PBEsol": [9, 797]}, "gap_eV": {"PBEsol": 1.88, "HSE06": 3.5, "dielectric-dependent hybrid": 3.11}, "dielectric-dependent_hybrid's_share_of_exact_exchange": 0.13, "space_group": {"r²SCAN+rVV10": "Cm, with a polar distortion", "PBEsol": "Cm, with a polar distortion", "LDA": "Fmm2, with a polar distortion"}, "a_b_c_A": {"PBEsol": [4.622, 4.622, 2.993]}, "angles_deg": {"PBEsol": [90.0, 90.0, 90.5]}, "volume_per_formula_unit_A3": {"PBEsol": 31.97}, "polarisation_of_the_ions'_shifts_by_formal_charges_uC_per_cm2": {"PBEsol": 16.5}, "notes_on_the_results": {"doubts": ["In PBEsol and the LDA a vibration that carries a dipole is so soft that the static permittivity along b (the most polarisable axis in PBEsol) is uncertain by more than 20%.", "The functionals differ more than twofold on the static permittivity along b (the most polarisable axis in PBEsol).", "The functionals differ more than twofold on the polarisation of its ions' shifts, so their static permittivities are for different states.", "In r²SCAN+rVV10 a field of 1 MV/cm seems to switch the cell to another polarisation or form, which may even lie slightly lower, so the permittivity between the fields includes that jump, and may not be reversible.", "In r²SCAN+rVV10, PBEsol and the LDA the cell is polar, so its permittivity may be a frozen ferroelectric's, and far from that at room temperature.", "In PBEsol and the LDA a vibration is so flat that the space group, and the directions of any tilts or polarisation, aren't settled."]}, "run_times": ["a search with the learned potential PET-MAD, 4 runs (48 atoms): 100 to 282 s each on 16 vCPUs (AMD EPYC, Intel Xeon).", "PBEsol relaxation in VASP, 11 runs (48 atoms): 237 to 1,278 s each on 32 vCPUs (AMD EPYC, Intel Xeon).", "PBEsol forces on displaced atoms in VASP, 20 runs (48 atoms): 1,468 to 4,470 s each on 32 vCPUs (AMD EPYC, Intel Xeon).", "r²SCAN+rVV10 relaxation in VASP, 14 runs (48 atoms): 565 to 2,834 s each on 32 vCPUs (AMD EPYC, Intel Xeon).", "PBEsol permittivity and Born charges by perturbation theory in VASP, 3 runs (48 atoms): 2,458 to 3,225 s each on 32 vCPUs (AMD EPYC, Intel Xeon).", "r²SCAN+rVV10 forces on displaced atoms in VASP, 33 runs (48 atoms): 827 to 2,583 s each on 32 vCPUs (AMD EPYC, Intel Xeon).", "r²SCAN+rVV10 relaxation under constant forces in VASP, 10 runs (48 atoms): 1,554 to 4,662 s each on 32 vCPUs (AMD EPYC, Intel Xeon).", "r²SCAN+rVV10 levels on a fine mesh in VASP (48 atoms): 1,552 s on 32 vCPUs (AMD EPYC).", "PBEsol relaxation under constant forces in VASP, 9 runs (48 atoms): 498 to 1,607 s each on 32 vCPUs (AMD EPYC).", "PBEsol levels on a fine mesh in VASP, 5 runs (48 atoms): 887 to 2,847 s each on 32 vCPUs (AMD EPYC, Intel Xeon).", "LDA relaxation in VASP, 6 runs (48 atoms): 283 to 1,391 s each on 32 vCPUs (AMD EPYC, Intel Xeon).", "LDA forces on displaced atoms in VASP, 9 runs (48 atoms): 487 to 2,838 s each on 32 vCPUs (AMD EPYC).", "LDA permittivity and Born charges by perturbation theory in VASP (48 atoms): 2,987 s on 32 vCPUs (AMD EPYC).", "LDA relaxation under constant forces in VASP, 4 runs (48 atoms): 753 to 1,326 s each on 32 vCPUs (AMD EPYC).", "LDA levels on a fine mesh in VASP (48 atoms): 1,366 s on 32 vCPUs (AMD EPYC).", "HSE06 single point in VASP, 4 runs (48 atoms): 1,192 to 1,927 s each on 32 vCPUs (AMD EPYC, Intel Xeon).", "dielectric-dependent hybrid single point in VASP (48 atoms): 2,152 s on 32 vCPUs (AMD EPYC)."]}